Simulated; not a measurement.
{"formula": "Ta3RuRh2", "space_group": "P4/mmm", "property": "Mössbauer parameters", "of": {"nucleus": "99Ru"}, "method": {"name": "r²SCAN", "program": "dft", "known_error": "In our tests its isomer shifts missed 11 measured ones by 0.06 mm/s on average, of a range of 1.9."}, "notes": ["The parameters are for atoms at rest. Velocities are for the γ ray of 89.4 keV. The coupling is eQVzz, for the excited level's tabulated quadrupole moment Q of +231 mb (Stone, IAEA, INDC(NDS)-0833, 2021).", "The isomer shift is against Ru metal, from the density at the nucleus by a straight line that is fitted to the measured shifts of 11 sites. Four of those are complex ions, which we calculated in salts of our own choice. We haven't compared this nucleus's calculated couplings with measured ones.", "Spin–orbit coupling is left out, which can move the gradients at and beside Ta. In our tests it moved some heavy elements' by next to nothing, and Bi's in Bi₂Se₃ by over half."], "values": {"sites": {"Ru": {"isomer_shift_mm_per_s": 0.09, "quadrupole_coupling_mm_per_s": 0.46, "Vzz_1e21_V_per_m2": 5.91, "asymmetry": 0, "Vzz_axis": "along c"}}}, "structure": {"cell": {"a": 2.921, "c": 11.047}, "sites": [["Ta", "1a", 0, 0, 0], ["Ta", "2g", 0, 0, 0.3394], ["Ru", "1d", 0.5, 0.5, 0.5], ["Rh", "2h", 0.5, 0.5, 0.1704]], "relaxed_in": "r²SCAN", "starting_structure": "a calculated one from the Alexandria database"}, "ground_state": {"method": "r²SCAN", "program": "dft", "energy_above_hull_meV_per_atom": 75, "magnetic_order": "none"}, "notes_on_the_results": {"notes": ["By Löwdin's projections, Ru's d orbitals hold 7.32 electrons, and dxy + dx²−y² − (dxz + dyz)/2 − dz² is +0.03, with z along the axis of Vzz. These counts move charge from anions to cations, so they compare only between sites with like neighbours, and to about 0.03 electron. A positive imbalance makes Vzz more positive, but uneven p orbitals, which aren't counted, often outweigh it."]}, "run_times": {"this_property": ["r²SCAN single point with electric field gradients (6 atoms, 4,000 k-points): 14 s on 16 vCPUs (Intel Xeon).", "r²SCAN single point with electric field gradients (6 atoms, 1,936 k-points): 16 s on 4 vCPUs (Intel Xeon).", "r²SCAN single point (6 atoms, 864 k-points): 10 s on 4 vCPUs (Intel Xeon).", "Together these used 5.5 vCPU-minutes."]}}